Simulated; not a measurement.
{"formula": "HgZnS2", "space_group": "Pmn2_1", "property": "piezoelectric response", "method": {"name": "r²SCAN, from the Berry phases and stresses of strained cells, the Born charges and the vibrations at Γ, at 0 K", "program": "dft", "known_error": "In our tests of r²SCAN on three crystals like wurtzite, d₃₃ was 2 to 20% from the measured one, and a soft crystal's coefficients, or those whose electrons' and atoms' parts largely cancel, can be much further off."}, "notes": ["The coefficients are the independent ones of one domain, in Voigt's notation, with x along a and y in the plane of a and b. e is for a held strain, and d for a free crystal. Both change sign in the inverted crystal.", "The values leave out spin–orbit coupling."], "caution": "The crystal's structure or ground state is in some doubt; see the notes after the results.", "values": {"largest_longitudinal_e_C_per_m2": 0.45, "largest_longitudinal_d_pC_per_N": 7.1, "largest_shear_d_pC_per_N": 13.8, "size_of_hydrostatic_d_pC_per_N": 1.3, "largest_longitudinal_g_mV_m_per_N": 57.1, "largest_thickness_coupling_k2_percent": 1.4, "largest_shear_thickness_coupling_k2_percent": 4.9, "largest_clamped_film_e31f_C_per_m2": 0.47, "largest_harvesting_figure_GPa": 1.8, "e_C_per_m2": {"e15": 0.36, "e24": -0.44, "e31": 0.41, "e32": -0.29, "e33": 0.03}, "d_pC_per_N": {"d15": 10.7, "d24": -13.8, "d31": 6.3, "d32": -4.2, "d33": -0.8}, "elastic_constants_GPa": {"C11": 97.6, "C12": 37.0, "C13": 55.7, "C22": 114, "C23": 60.2, "C33": 85.9, "C44": 32.2, "C55": 34.0, "C66": 12.9}}, "structure": {"cell": {"a": 3.959, "b": 8.032, "c": 5.66}, "sites": [["Hg", "2a", 0, 0.1402, 0], ["Zn", "2a", 0, 0.6165, 0.0062], ["S", "2a", 0, 0.3956, 0.7342], ["S", "2a", 0, 0.8606, 0.7869]], "relaxed_in": "r²SCAN", "starting_structure": "a calculated one from the Alexandria database"}, "ground_state": {"method": "r²SCAN", "program": "dft", "energy_above_hull_meV_per_atom": 31, "magnetic_order": "none"}, "notes_on_the_results": {"notes": ["The longitudinal e is largest in size along (x, y, z) = (0.00, 0.82, 0.57), at −0.45 C/m². Of that, +0.88 comes from the electrons with the atoms held, and −1.33 from the atoms' shifts.", "A plate's most nearly longitudinal thickness vibration has a coupling k² of up to 1.4%, with the plate's normal along (x, y, z) = (0.00, 0.81, 0.58). Along it, the static permittivity with the cell held is 13.4, and the stiffness against stretching is 116 GPa. A shear thickness vibration's k² is up to 4.9%, with the normal along b. Its motion is along (x, y, z) = (0.00, 0.00, 1.00), with an e of 0.44 C/m² in size and a stiffness at zero field of 32.2 GPa. The static permittivity along that normal is 13.3.", "In a film that its substrate holds in the plane, the transverse coefficient e₃₁,f, which is the charge on its faces for a stretch in the plane, is up to 0.47 C/m² in size, with the film's normal along (x, y, z) = (0.00, 0.80, 0.60). With that normal, e₃₁,f is +0.47 C/m² for a stretch along (x, y, z) = (0.00, −0.60, 0.80), against +0.43 for one across that. Of the +0.47, −0.82 comes from the electrons with the atoms held, and +1.29 from the atoms' shifts, to which the vibration at 230 cm⁻¹ (73% S and 24% Zn, by kinetic energy) gives +0.84. The harvesting figure e₃₁,f²/ε is up to 1.8 GPa, with the normal along (x, y, z) = (0.00, 0.80, 0.60), where the film's relative permittivity is 13.6.", "In size, the largest longitudinal d is 7.1 pC/N, along (x, y, z) = (0.00, 0.81, 0.59). The largest voltage coefficient g of a plate with electrodes on its faces, which is d over the free crystal's permittivity, both along its normal, is 57.1 mV m/N, along (x, y, z) = (0.00, 0.81, 0.59). The largest shear coefficient of any cut is 13.8 pC/N in size, with the field along b, and the shear in a plane that contains the field. The hydrostatic coefficient, which is the polarisation that an equal pressure on all sides gives, is 1.3 pC/N in size. For a field along the polar axis, in whichever sense gives the larger result, the least of the three principal strain coefficients is −4.2 pC/N.", "The remaining notes are on the crystal's structure and ground state.", "Without spin–orbit coupling, a narrow gap in r²SCAN of a compound of Sb, Te, Hg or Tl can be too wide as well as too narrow."]}, "run_times": {"this_property": ["r²SCAN DFPT Γ-point phonons, permittivity and Born charges with their ground state (8 atoms, 120 k-points, 350-point k-mesh for the density and further k-points of its own for the field's response): 67 s on 16 vCPUs (AMD EPYC).", "r²SCAN single point with Berry-phase polarisation (8 atoms, 576 k-points): 44 s on 4 vCPUs (AMD EPYC).", "r²SCAN single point with Berry-phase polarisation, 6 runs (8 atoms, 576 k-points): 12 to 18 s each on 16 vCPUs (AMD EPYC), summing to 91 s.", "Together these used 45 vCPU-minutes."]}}